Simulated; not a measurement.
{"formula": "Sr8Ca", "space_group": "I4/mmm", "property": "Bader charges", "method": {"name": "r²SCAN, with Bader's analysis of the density", "program": "our DFT code", "known_error": "In our tests on over 100 crystals, our DFT code's and VASP's mean charges of an element differed by 0.01 e in the median, and by about 0.3 e at most, in perchlorates, where our DFT code's match a calculation with all the electrons."}, "notes": ["A Bader charge is not an oxidation state: in a salt it's usually smaller, and in an alloy it also counts how the atoms share the space.", "Our own script averages the atoms' charges, and gives any maximum of the density on a bond between two like atoms of a non-metal or metalloid to those atoms.", "Electrons between the atoms, as in an electride, count as an atom's unless the density has a maximum there."], "caution": "The crystal's structure or ground state is in some doubt; see the notes after the results.", "values": {"mean_charges_e": {"Sr": 0.16, "Ca": -1.26}, "mean_basin_volumes_Å3": {"Sr": 52.4, "Ca": 78.9}}, "structure": {"cell": {"a": 12.878, "c": 6.01}, "sites": [["Sr", "8h", 0.336, 0.336, 0], ["Sr", "8i", 0.3305, 0, 0], ["Ca", "2a", 0, 0, 0]], "relaxed_in": "r²SCAN", "starting_structure": "a calculated one from the Alexandria database"}, "ground_state": {"method": "r²SCAN", "program": "our DFT code", "energy_above_hull_meV_per_atom": 10, "magnetic_order": "ferromagnetic", "kind_of_order_is_decided_in_this_method": false}, "notes_on_the_results": {"notes": ["The remaining notes are on the crystal's structure and ground state.", "The magnetic order is undecided, since a rougher run with opposed spins, which are slight within the atomic spheres, ended near or below parallel spins and wasn't followed up. DFT often gives a metal weak moments that the real one lacks, so this one's may not be real."]}, "run_times": {"this_property": ["Our DFT code, r²SCAN single point with Bader charges (9 atoms, 180 k-points, spin-polarised): 3.2 min on 16 vCPUs (AMD EPYC)."]}}